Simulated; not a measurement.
{"formula": "CdF2", "space_group": "Fm-3m", "property": "an insulator's onset of absorption, refractive index and limiting solar efficiency", "method": {"name": "an absorption spectrum, starting from the crystal as relaxed in r²SCAN", "program": "dft", "settings": {"gap": "own", "wavelength": 589, "thickness": 500}, "run_in": "r²SCAN", "by_quantity": ["optical gap: r²SCAN with independent particles and r²SCAN's gap, where absorption reaches 1 per μm; by direct transitions alone, 0.75 eV above the indirect gap", "birefringence: r²SCAN with independent particles and r²SCAN's gap, at 589 nm; in size", "birefringence: r²SCAN with independent particles and r²SCAN's gap, at long wavelengths; in size", "electronic permittivity: r²SCAN with independent particles and r²SCAN's gap", "refractive index: r²SCAN with independent particles and r²SCAN's gap, at 589 nm", "refractive index: r²SCAN with independent particles and r²SCAN's gap, at long wavelengths"], "in_general": "Direct transitions are summed as independent particles, usually on r²SCAN's bands, and all are moved by one shift, to the chosen method's least direct gap. Excitons, local fields, phonons and spin–orbit coupling are left out. Abbe numbers are typically a quarter too high, and absorption near the edge is often only half the measured. The DFT code gives the shifted dielectric function and the gap's transitions, from few k-points, since it interpolates by k·p theory. Our own scripts work out the absorption, indices, Kane energy and a film's limiting efficiency under NREL's ASTM G173 spectrum."}, "structure": {"cell": {"a": 5.388}, "sites": [["Cd", "4a", 0, 0, 0], ["F", "8c", 0.25, 0.25, 0.25]], "relaxed_in": "r²SCAN", "starting_structure": "a measured one from the Crystallography Open Database"}, "values": {"photon_energy_at_which_absorption_reaches_1_per_μm_in_eV": "4.55 (by direct transitions alone, 0.75 eV above the indirect gap)", "height_of_the_onset_of_absorption_above_the_band_gap_in_eV": 0.75, "Kane_energy_of_the_transition_across_the_least_direct_gap_in_eV": 0.0, "spread_of_the_onset_of_absorption_between_polarisations_in_eV": 0, "absorption_coefficient_at_589_nm_in_per_μm": 0, "limiting_solar_efficiency_of_a_film_500_nm_thick_in_%": 0, "refractive_index_at_589_nm": 1.66, "refractive_index_at_589_nm_if_that_lies_below_the_direct_gap": 1.66, "long-wave_refractive_index_by_independent_particles": 1.64, "electronic_permittivity_by_independent_particles": 2.69, "birefringence_at_589_nm": 0, "birefringence_at_589_nm_if_that_lies_below_the_direct_gap": 0, "long-wave_birefringence_by_independent_particles": 0, "Abbe_number": 41.1}, "notes_on_the_results": {"notes": ["Optical spectrum by independent particles, in the DFT code with r²SCAN, without excitons, local fields, phonons or spin–orbit coupling. The least direct gap is the same as in r²SCAN, 4.31 eV. The band gap in r²SCAN is 3.79 eV, and without phonons nothing is absorbed between the two.", "The transition across r²SCAN's least direct gap, at Γ, is forbidden or nearly so: its Kane energy 2|p|²/m is under 0.01 eV. The first one at that point whose mean Kane energy is 1 eV or more lies 0.48 eV higher.", "Averaged over polarisations, absorption reaches 1 per μm (10⁴ cm⁻¹) at 4.55 eV, which is 0.75 eV above the band gap of 3.79 eV, and 10 per μm at 5.16 eV. At 589 nm (2.10 eV) there is none.", "Up to 11 eV, the mean ε₂ has a peak of 1.2 at 7.7 eV.", "With the ions held, the mean permittivity is 2.69 in the static limit, for a long-wave index of 1.64. At 589 nm the refractive index is 1.66. The index rises by 0.0161 from 656 to 486 nm, for an Abbe number of 41.1.", "So wide a gap takes little sunlight: a film 500 nm thick would have a limiting efficiency of 0.0%."]}, "run_times": {"this_calculation": ["r²SCAN single point with independent-particle optics, 2 runs (3 atoms, 432 k-points): 2 s (1 k-point for the optics, 6 empty bands) and 4 s (10 empty bands) on 4 vCPUs (Intel Xeon)."]}}